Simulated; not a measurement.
{"formula": "RuO2", "space_group": "P4_2/mnm", "property": "relaxed structure and ground state", "method": {"name": "MS2", "program": "VASP 6.6.1", "in_general": "The crystal is relaxed with density functional theory in VASP, a plane-wave PAW code, using MS2, a meta-GGA functional, with spin. DFT starts from a learned potential's guess (PET-MAD or PET-OMat) where that lies near the starting structure, and from the starting structure too where the guess goes far. A few collinear magnetic orders are tried wherever a moment survives, and the relaxation keeps the starting symmetry unless such an order lowers it. All this is at 0 K, for perfectly ordered crystals, without zero-point energy, spin–orbit coupling, a Hubbard U or long-range dispersion forces. VASP gives the energies, forces and stresses, and our own optimiser moves the atoms and the cell, with the stress corrected for the finite cutoff. In our tests, runs on one structure settled in states up to 0.17 eV per atom apart, and volumes were up to 8% too small."}, "structure": {"cell": {"a": 4.475, "c": 3.115}, "sites": [["Ru", "2a", 0, 0, 0], ["O", "4f", 0.305, 0.305, 0]], "relaxed_in": "MS2", "starting_structure": "a measured one from the Crystallography Open Database", "before_relaxation": {"space_group": "P4_2/mnm", "cell": {"a": 4.492, "c": 3.107}, "sites": [["Ru", "2a", 0, 0, 0], ["O", "4f", 0.3058, 0.3058, 0]]}}, "values": {"volume_Å3_per_atom": 10.39, "density_g_per_cm3": 7.09, "formation_energy_eV_per_atom": -1.156, "band_gap_eV": 0.0, "magnetic_order": "none"}, "measured": ["Measured at an unlisted temperature: a = 4.492 Å and c = 3.107 Å (Baur and Khan, Acta Crystallographica B, 1971; COD 9007541). The relaxed volume is 0.5% smaller. In the measured cell, the relaxed fractional coordinates put every atom within 0.01 Å of its measured place."], "notes_on_the_results": {"notes": ["Relaxed RuO₂: space group P4_2/mnm, 6 atoms in the primitive cell, 10.39 Å³ per atom, 7.09 g/cm³", "Neighbours: Ru has 6 O (2 at 1.93 and 4 at 1.99 Å) [RuO₆ octahedron, angles 77 to 103°]. O has 3 Ru (1 at 1.93 and 2 at 1.99 Å). The shortest Ru–Ru distance is 3.11 Å.", "Formation energy: −1.156 eV per atom, from hcp Ru (space group P6_3/mmc) and O₂ molecules.", "Magnetism: no moments.", "This is the lowest state found from eight collinear starts. On the structure relaxed from parallel spins, rougher runs with fewer k-points give the states these energies in meV per Ru, by the share of Ru–Ru pairs that are opposed: none at 3.12 Å and all at 3.53 Å (0.5 μB on Ru), −2.8; all at 3.12 Å and half at 3.53 Å (0.2 μB on Ru), −0.7; no moments, 0; none at 3.12 Å and half at 3.53 Å (0.2 μB on only half of the Ru), +4.6. With each relaxed and with the full k-points, the lowest of them no longer lies lower.", "Band gap (MS2): none, so it is a metal. The density of states at the Fermi level, averaged over about 0.1 eV, is 0.37 per eV per atom."]}, "run_times": {"this_calculation": ["VASP, MS2 single point, 10 runs: from 48 s (6 atoms, 192 k-points, light settings) to 14 min (12 atoms, 96 k-points, spin-polarised, light settings) on 4 vCPUs, summing to 51 min.", "VASP, MS2 single point (6 atoms, 700 k-points, spin-polarised): 71 s on 16 vCPUs (Intel Xeon).", "The learned potential PET-OMat, finite-difference Hessian to precondition DFT's relaxation, 3 runs (6 atoms): 10 to 12 s each on 4 vCPUs (AMD EPYC), summing to 33 s.", "VASP, MS2 relaxation (6 atoms, 300 k-points, 4 steps): 2.7 min on 4 vCPUs (AMD EPYC).", "VASP, MS2 relaxation, 2 runs (6 atoms, 3 steps): 2.0 min (300 k-points, spin-polarised) and 2.2 min (700 k-points) on 16 vCPUs (AMD EPYC).", "VASP, MS2 single point with band energies (6 atoms, 686 k-points, bands at 194 k-points): 3.8 min on 4 vCPUs (Intel Xeon).", "Together these used 5.3 vCPU-hours."]}}